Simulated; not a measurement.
{"film": "amorphous In–Ga–Sn oxide (In:Ga:Sn = 1:1:1)", "defect": "one added H", "series": "Added H atoms in amorphous In–Ga–Sn oxide (In:Ga:Sn = 1:1:1), from site to site", "method": "Plane-wave PAW DFT in our DFT code, at the one k-point (¼, ¼, ¼) and at the film's own fixed lattice. r²SCAN found the structures, with the middle of a smooth cutoff at 330 eV in the searches and then at 540 eV. HSE06, DD-PBE0 and HISS are single points at those structures, at 510 eV. DD-PBE0 has 1/ε∞ = 0.269 of exact exchange, by the film's calculated ε∞, and HISS is a double range-separated hybrid. An even number of electrons was relaxed without spin, and then tested for a lower magnetic state in r²SCAN, but in the hybrids only at saddles with a narrow gap. \"HSE06, relaxed\" is no single point, but has each structure converged again in HSE06. At each charge DFT relaxed starting structures about the site, and for a full shell that stayed there a learned potential proposed more. The lowest form at the site was taken, which needn't be the lowest in the cell. Where hops were searched, it then settled, step by step, into any lower minimum that it reaches with its electrons kept, either over less than 0.2 eV or, if that minimum is no hop away, by a way no higher than its lowest hop. Values are for the settled form unless they say otherwise. H was searched throughout one sphere, of radius 3.5 Å about an O, so its forms lie at different places. At +1 it's a hydroxyl. At −1 it was searched as H⁻ on metal, and separately as a hydroxyl beside two electrons that metals trap within 4.2 Å of the H, and a level takes the lower of those in each method unless it says otherwise. That second search mostly began by drawing two metals together as the O between them made way, or by making room for a lone pair on any Sn, Sb or Ge. It had no learned potential, hops or settling, so how fast its form arises is unknown, and charge 0 wasn't started from it. A formation energy has the Fermi level at the conduction edge, counts O from ½O₂ and H from ½H₂ at rest, and has Kumagai and Oba's correction for a charge's images. A level (q/q′) is the Fermi level at which those charges tie. Levels are counted from the same method's conduction edge in the perfect cell, with its atoms at rest, so a negative one is in the gap and a positive one in the band. That edge is at Γ, from a 2×2×2 mesh. Electrons that spread over more than a quarter of the atoms are the band's, and give no value. Atoms' shares and charges, lengths and harmonic wavenumbers are r²SCAN's. A free energy adds the ideal gas and three modes for each atom that comes or goes, and no other change in the film's vibrations or edges. To see whether the glass itself had relaxed, each full shell's form was undone, with any missing O put back in the best of up to 25 holes. A form one hop away wasn't, and may include such a gain. It's the end of one of the lowest few hops, and others may end lower. A metal counts as bonded to O and to H within 2.65 and 2.45 Å for In, 2.35 and 2.2 Å for Ga and 2.6 and 2.35 Å for Sn. A bond to O is broken or made if it passes that by 0.15 Å on both sides. Coordinates are in Å from the O, the vacant site, the H or the middle of two H.", "film's_making": "The film is modelled by 6 cubic and periodic cells of 152 atoms, with no surface and no hydrogen of their own. They're fully oxidised (In at +3, Ga at +3, Sn at +4), so no cation dopes them, and they have no carriers. A learned potential cooled each from a melt, at 30 K/ps from 1,900 to 700 K, at no pressure. Its cations began mixed at random, and cells so small can't show whether they would separate. r²SCAN relaxed the cells to zero pressure, though a cube keeps a shear stress, mostly of 1 to 2 GPa, and aged them: it put a vacancy (neutral, and +2) or a proton at each O, or a hydride beside each metal atom, relaxed, undid that and relaxed again, and kept forms that were over 0.04 eV lower with no O–O or metal–metal bond. A wider search can still find lower ones. A sputtered or ALD film isn't made so, and its structure may differ.", "known_errors": "A random sample of defects was repeated, across some tens of amorphous oxides of In or Sn with various other cations. At the same structures, 34 r²SCAN levels differed in VASP by 0.03 eV, and 70 formation energies by 0.05 (root mean squares; 2 and 4% of the gap). From each method's conduction edge, 136 levels lay on average 0.53 eV higher in r²SCAN than in the RPA with G₀W₀'s edge, and 0.38 higher in HSE06 (20 and 14% of G₀W₀'s gap). DD-PBE0's and HISS's differed from the RPA's by 2 and 4% of it (root mean squares), though their gaps are 19 and 23% wider. None of those was a one-electron level, or that of a hydroxyl's own search. At 16 sites in ten oxides with other cations than In, Ga and Zn, about 50% more starts were added to r²SCAN's search for a hydroxyl at −1. Fourteen kept their energy within 0.05 eV. One came out 0.09 eV higher, and one 0.74 lower, which lowers its level by about a third of r²SCAN's gap. The following tests are of the same methods in amorphous In–Ga–Zn oxides. At 34 sites r²SCAN's search was repeated with twice the effort and another seed. Of their 60 forms, 49 kept their energy within 0.05 eV. Seven came out lower, by up to 0.4 eV (about 30% of r²SCAN's gap), and four higher, by up to 0.75. Forms in five compositions were relaxed again in cells eight times as large, in r²SCAN at the lower cutoff and with no new search. Some bare vacancies then gave their electrons to the band, and fell by 0.4 to 1.5 eV (30% of r²SCAN's gap or more), so the small cell can hold forms that a film wouldn't. They were all three neutral ones whose filled level lay within 0.3 eV of the conduction edge, three of 13 from there to 0.7, and seven of nine at +1 within 0.6, but none of 13 deeper forms. With electrons kept at the defect, 39 levels moved by 0.05 eV (root mean square; 4% of that gap), and 81 formation energies by 0.06, but 20 others, in which more than five atoms move over 0.5 Å, by 0.18 (15%). Those tests were made before the hydroxyl was searched at −1. With about twice the starts its energy stayed within 0.05 eV at 17 of 24 sites, fell at six, by up to 0.3 eV (about 25% of r²SCAN's gap), and rose at one, by 0.4. A site then also starts from the whole cell's other minima, which lowered about one in eight, by a median of 0.3 eV and up to 1.2. Others may be missed by as much. In cells eight times as large, 20 forms with two electrons trapped beside one H were relaxed again too. Five of the nine whose filled level lay over r²SCAN's conduction edge or within 0.3 eV of it gave them to the band, but none of 11 deeper ones. With their electrons kept, their levels moved by 0.05 eV (root mean square; 3% of r²SCAN's gap). With the hydroxyl, 13 r²SCAN levels differed in VASP by 0.02 eV (2% of the gap), and 11 lay on average 0.57 eV over the RPA's, HSE06's 0.36 over, DD-PBE0's 0.04 under and HISS's 0.06 over (19, 12, 1 and 2% of G₀W₀'s gap). The correction for images puts its whole charge at the H, which by a model of two point charges lowers its level by about 0.02 eV.", "lab_check": "Nothing that this method gives for defects in this film has been checked against measurements. Against six measured amorphous oxides with Sn or Mg, HSE06's gaps were on average 31% too narrow, and HISS's and DD-PBE0's 12 and 15% off (root mean squares). What follows is of the same method in oxides of In, Ga and Zn alone. We found no measured thermodynamic level or formation energy of this defect in an amorphous film, so those and their trends with composition are unchecked. r²SCAN and HSE06 make H a shallow donor in crystalline ZnO, In₂O₃ and β-Ga₂O₃, as H or muonium is observed to be, while DD-PBE0 and HISS put its (+1/−1) level 0.3 eV under β-Ga₂O₃'s conduction edge. In dense amorphous InGaZnO₄ each method makes the lowest H⁺ stabler than the lowest H⁻ up to the conduction edge, in all eight cells, and in HSE06 no neutral atom was stable at any of 58 sites, as measured carriers and muons imply. A hydroxyl beside two trapped electrons, which was searched after that check, is stabler than the cell's lowest H⁺ at the edge in one of them in DD-PBE0 and HISS, and in none in r²SCAN or HSE06. With no bar set, H⁻'s filled level there (at the 50 or so sites where it stood out from the valence band) was on average 27% shallower in HSE06 than a measured state that grows with H but may be OH's, and 3 to 6% deeper in HISS and DD-PBE0. Five of hydrogen's harmonic wavenumbers in crystalline ZnO and In₂O₃ were 5.3% from measured ones in r²SCAN (root mean square, with the stretches' anharmonicity taken out), which just misses our bar of 5%. HSE06's gap of amorphous InGaZnO₄ is 21% under measured ones, and DD-PBE0's and HISS's are 8 to 9% over.", "cell": {"atoms": "In19 Ga19 Sn19 O95", "side_Å": 12.4, "film's_density_g/cm³": 6.24}, "site": "cell 4, site 117, an O that was chosen at random, apart from its cell's others", "cell's_gap_eV": {"r²SCAN": 1.4, "HSE06": 2.44, "DD-PBE0": 3.32, "HISS": 3.42, "HSE06, relaxed": 2.53}, "calculated_static_permittivity_in_the_correction": 13.7, "charges": [{"charge": "+1", "starting_structures": "61, of which 14 went to another place or bonding", "hydrogen_is": "a hydroxyl", "hydrogen": [{"nearest_O_Å": 1.04, "next_O_Å": 1.46, "between_those_O_Å": 2.5, "nearest_O's_metals": "Sn at 2.16 Å (6 O), In at 2.28 Å (6 O), In at 2.50 Å (5 O)", "Bader_charge_e": 0.64}], "from_the_chosen_site_Å": 3.39, "film's_change": {"furthest_move": "In by 0.31 Å", "bonds_made": "1 Ga–O"}, "atoms_within_3.5_Å_xyz": "H 0.00 0.00 0.00; O -0.98 -0.23 0.25; O 1.36 0.37 -0.36; Sn -2.13 0.41 -1.46; O 1.77 -1.41 1.42; In -0.71 1.03 2.40; Ga 2.40 0.29 1.25; O -1.10 2.47 0.87; Ga 1.82 2.03 -0.90; In -1.50 -2.45 0.20; O -0.78 -0.52 -2.78; O 1.30 1.55 2.17; In 2.22 -1.91 -0.63; O 0.44 -3.13 -0.68; O -2.99 -1.35 -0.84; O -1.28 2.05 -2.41; O -0.50 -0.95 3.25", "H's_wavenumbers_cm⁻¹": [2331, 1300, 1183], "formation_energy_eV": {"r²SCAN": -1.53, "HSE06": -1.4, "DD-PBE0": -1.02, "HISS": -1.01, "HSE06, relaxed": -1.37}, "of_which_the_images'_correction_in_r²SCAN_eV": 0.11, "to_add_for_a_free_energy_eV": {"for its H, against 0.05 bar of H₂": {"100 °C": 0.42, "250 °C": 0.54}}}, {"charge": "0", "searched_without": "any start from the hydroxyl beside trapped electrons, which with one electron may be a form too, and the lowest", "starting_structures": "3, of which 3 gave electrons to the conduction band", "no_form": "r²SCAN found none here, and the hybrids weren't tried."}, {"charge": "−1", "searched_as": "H⁻ on metal", "starting_structures": "45, of which 3 went to another place or bonding and 19 gave electrons to the conduction band", "hydrogen_is": "H on metal", "hydrogen": [{"nearest_O_Å": 2.175, "its_metals": "Sn at 1.69 Å (4 O)", "Bader_charge_e": -0.21}], "from_the_chosen_site_Å": 2.91, "film's_change": {"furthest_move": "O by 1.26 Å", "move_over_0.5_Å": "6 O", "bonds_broken": "2 In–O and 2 Sn–O", "bonds_made": "1 In–O, 1 Ga–O and 2 Sn–O"}, "atoms_within_3.5_Å_xyz": "H 0.00 0.00 0.00; Sn -1.46 0.14 -0.83; O 2.13 0.02 0.43; O -0.06 -1.28 2.07; O -0.43 2.07 1.60; O -0.75 1.64 -2.09; O -2.25 -1.65 -0.05; O 0.05 -1.08 -2.59; Ga 2.55 1.60 -0.31; In -0.83 -2.84 0.99; In -0.16 0.49 3.14; O -2.99 1.18 -0.10; O 2.01 1.75 -2.05; Sn 0.61 0.73 -3.34", "H's_wavenumbers_cm⁻¹": [1969, 674, 594], "formation_energy_eV": {"r²SCAN": 1.72, "HSE06": 1.51, "DD-PBE0": 1.12, "HISS": 1.05, "HSE06, relaxed": 1.44}, "of_which_the_images'_correction_in_r²SCAN_eV": 0.1}, {"charge": "−1", "searched_as": "a hydroxyl beside two trapped electrons", "starting_structures": "124, of which 86 gave electrons to the conduction band, 16 went to another place or bonding and 5 trapped their charge elsewhere in the film. The structure given was relaxed from a minimum of another search in this cell", "hydrogen_is": "a hydroxyl", "hydrogen": [{"nearest_O_Å": 0.974, "next_O_Å": 1.93, "between_those_O_Å": 2.87, "nearest_O's_metals": "In at 2.14 Å (6 O), In at 2.16 Å (7 O)", "Bader_charge_e": 0.59}], "trapped_electrons": {"of_the_highest_filled_level": "Sn with 3 O has 34% (and gains 1.04 e)"}, "from_the_chosen_site_Å": 2.83, "film's_change": {"furthest_move": "Sn by 1.63 Å", "move_over_0.5_Å": "1 Sn, 2 In, 6 O and 1 Ga", "bonds_broken": "4 In–O, 1 Ga–O and 2 Sn–O", "bonds_made": "5 In–O and 3 Ga–O"}, "atoms_within_3.5_Å_xyz": "H 0.00 0.00 0.00; O 0.27 -0.55 0.76; O -0.60 1.48 -1.08; O -0.77 -0.93 -2.21; In -1.38 -0.34 2.10; In 2.33 0.03 1.08; O 2.39 0.00 -1.04; Sn 1.11 -0.47 -2.61; O -2.77 0.59 0.74; Ga -2.01 0.42 -2.12; O 1.64 2.21 1.21; O -1.08 1.82 2.18; Sn -1.85 2.39 0.36", "H's_wavenumbers_cm⁻¹": [3568, 1109, 631], "trapped_electrons'_Kohn–Sham_level_eV": {"r²SCAN": -0.21, "HSE06": -0.75, "DD-PBE0": -1.54, "HISS": -1.27, "HSE06, relaxed": -0.95}, "formation_energy_eV": {"r²SCAN": 0.95, "HSE06": 0.75, "DD-PBE0": 0.39, "HISS": 0.5, "HSE06, relaxed": 0.68}, "of_which_the_images'_correction_in_r²SCAN_eV": 0.04, "relaxed_at_+1,_in_r²SCAN_at_the_lower_cutoff": {"over_the_form_given_at_+1_eV": 0.85, "film's_furthest_atom_from_its_first_place_Å": 1.16}}], "level_(+1/−1)_from_the_conduction_edge_eV": {"r²SCAN": 1.24, "HSE06": 1.07, "DD-PBE0": 0.71, "HISS": 0.75, "HSE06, relaxed": 1.03}, "that_level_with_each_form_at_−1_eV": {"searched as H⁻ on metal": {"r²SCAN": 1.62, "HSE06": 1.45, "DD-PBE0": 1.07, "HISS": 1.03, "HSE06, relaxed": 1.41}, "searched as a hydroxyl beside two trapped electrons": {"r²SCAN": 1.24, "HSE06": 1.07, "DD-PBE0": 0.71, "HISS": 0.75, "HSE06, relaxed": 1.03}}, "stable_charge_at_the_conduction_edge,_before_any_hop": {"r²SCAN": "+1", "HSE06": "+1", "DD-PBE0": "+1", "HISS": "+1", "HSE06, relaxed": "+1"}, "those_methods_agree_on_it": true, "notes": ["In the first form at −1, the film doesn't go back once the defect is undone, but in r²SCAN stays 0.15 eV over where it began.", "In the second form at −1, in r²SCAN, the highest filled level lies over the conduction edge or within 0.3 eV of it, so in a larger cell the band may take its electrons."], "note_on_the_runs": "A run of rough relaxations has up to four, with the time of all and the steps of the longest.", "run_times": ["rough r²SCAN relaxations of a search, in our DFT code, 70 runs (152 to 153 atoms): 59 to 1,918 s each on 4 vCPUs (AMD EPYC, AMD EPYC 9755, Intel Xeon).", "relaxations with a learned potential, and not DFT, 2 runs (153 atoms): 5 to 6 s each on one shared H100.", "r²SCAN relaxation and single point, in our DFT code, 6 runs (152 to 153 atoms): 122 to 672 s each on 8 vCPUs (AMD EPYC, AMD EPYC 9755, Intel Xeon).", "single points in HSE06, DD-PBE0, HISS, with the search for lower states, in our DFT code, 4 runs (152 to 153 atoms): 36 to 54 s each on one H100.", "HSE06 relaxation and single point, in our DFT code, 4 runs (152 to 153 atoms): 22 to 29 s each on one H100.", "r²SCAN force constants by finite differences, in our DFT code, 3 runs (153 atoms): 588 to 619 s each on 8 vCPUs (AMD EPYC 9755, Intel Xeon).", "the molecule H₂ in each method, in our DFT code (2 atoms): 237 s on 8 vCPUs (Intel Xeon).", "single points in r²SCAN, HSE06, DD-PBE0, HISS, with the search for lower states, in our DFT code (152 atoms): 108 s on one H100.", "single points in HSE06, with the search for lower states, in our DFT code (152 atoms): 40 s on one H100."]}